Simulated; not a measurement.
{"title": "Electromigration barriers: the Hf adatom on HfAl(001)", "crystal": {"formula": "HfAl", "structure": "CrB type", "space group": "Cmcm (63)", "r²SCAN conventional cell's edges in Å, and its angles": [3.25, 10.82, 4.272, 90.0, 90.0, 90.0]}, "face": "An ideal cut, bare and relaxed, with no search for a reconstruction or segregation. It has Al and Hf outermost.", "method": "Plane-wave PAW DFT, in a periodic slab of 70 atoms, 8.7 Å thick, with its lowest layers held, about 15 Å of vacuum and a dipole correction, at the perfect crystal's lattice at 0 K, with no spin–orbit coupling or zero-point energy. The learned potential PET-MAD proposed the starting structures, and gives none of the values. Structures and vibrations are r²SCAN's, without spin, with 0.25 eV of Gaussian smearing and k-points about 0.19 Å⁻¹ apart. Energies are single points on an interpolated mesh that is twice as fine, extrapolated from 0.15 eV of smearing to none, each with a search for lower electronic and magnetic states at 0.29 Å⁻¹. PBEsol and RPBE take those structures, scaled to their own volumes of the crystal. The smooth cutoff's middle is 360 eV in r²SCAN and 360 eV in the others. The vibrations of form 3 and form 2 were run separately, in 14 minutes on an H100, and aren't among its listed runs.", "lab_check": "This method missed its lab check. The main method differed from 11 measured barriers of a metal's own adatom, on faces of Al, Cu, Ir, Rh and W, by 22% on average (9 too high), and gave no value for 1 more. Our limit for passing is 20%. Vacancies, formation energies and compounds' faces are unchecked.", "our_tests": "In r²SCAN, on pure metals, larger slabs moved 47 defects' easiest barriers on average by 5% of their mean size (0.29 eV at most, and 8 by over 10%), their formation energies by 10% (0.22 eV, and 22), and 39 activation energies by 4% (0.28 eV, and 7). Denser k-points moved barriers and activation energies by under 1% on average, and δD's prefactor by up to twofold. Compounds' faces weren't tested so. A search can miss a lower form or route. ", "about": "As this defect travels it carries 1 Hf atom with it. A migration barrier is the highest saddle of the lowest route found on which the defect advances without end, over the lowest form that has the same atoms, which needn't lie on that route. How much it carries depends on its number too, so the activation energy adds its formation energy, with atoms taken from or given to the bulk. That is an effective energy at 300 °C, with the chemical potentials that the bulk's single defects set at the exact composition. δD is its number per area in equilibrium, with its vibrations' entropy, times its diffusion coefficient and an atom's volume, on a terrace with no steps or thermal expansion. Neither δD nor the activation energy is given where it forms for under 0.15 eV in this slab, since a face with so cheap a defect wouldn't stay as it was cut. Rates are from classical harmonic transition-state theory, with the forms in equilibrium with each other, and are poor for barriers under about 0.15 eV. All methods use r²SCAN's vibrations of all the free atoms, in which any mode under 0.6 THz counts as that, but for a saddle's unstable one. Diffusion is that of a walk on the listed hops. A hop with no prefactor of its own takes that of r²SCAN's limiting one, and a form with no vibrations of its own takes the entropy of r²SCAN's lowest. The walk's count of parallel paths can be threefold off. The temperatures stand for a working chip, an accelerated test and the hottest step in making its wiring, at zero pressure. The current's force isn't calculated here. Lengths are in Å, volumes in Å³, charges in e and moments in μB. Bader charges are rough, and are left out where the program found their basins unstable. In r²SCAN the Hf adatom on (001) rests at 0 K as Hf on Al's site and Al adatom, which is 1.29 eV lower, and its barrier counts from there.", "search": {"about": "The potential tried the extra atom's hops, alone and in exchange with a neighbour. The defect could have at most two further misplaced atoms or empty sites, within about 5 Å, and no deeper than 1.6 Å. That width left out its displaced neighbours. A second search, from another seed, went on from the first. It sought no saddle over 7 eV. r²SCAN screened the likely hops by single points, and refined the lowest routes by climbing-image elastic bands.", "on the potential": {"forms": 7, "elastic bands": 234}, "in r²SCAN": {"single points": 23, "relaxations": 11, "elastic bands": 11}}, "effective formation energy of its lowest form, eV": {"r²SCAN": 0.02, "PBEsol": 0.09, "RPBE": 0.04, "spread": "0.08 eV"}, "supercell": [[11.3745, -5.41, 0.0], [0.0, 10.8201, 0.0], [0.0, 0.0, 24.0]], "top layers of the clean face, in r²SCAN": {"Al": {"mean moment": 0.0}, "Hf": {"mean moment": -0.02}}, "forms, with energies over each method's lowest": [{"form": 1, "energy, eV": {"r²SCAN": 0.0, "PBEsol": 0.0, "RPBE": 0.0}, "in r²SCAN": {"parts": [{"part": "Hf on Al's site", "site's depth under the top": 0.0, "neighbours": {"Al": "1 at 2.92, 2 at 3.23", "Hf": "2 at 3.04, 1 at 3.09, 2 at 3.13"}, "moment": -0.4}, {"part": "Al adatom", "height over the top": 1.08, "straight beneath": "Hf, 3.2 down", "neighbours": {"Al": "2 at 2.53", "Hf": "2 at 2.82, 1 at 3.23"}}], "the parts' distances from each other, from an antisite's lattice site": [4.46], "structure": {"elements, in order": "Al14Hf14Al21Hf22", "positions": [[1.6249, 0.7599, 6.5], [3.2498, 4.6502, 8.6358], [3.2498, 6.1699, 6.5], [4.8748, -0.7598, 8.6358], [4.8748, 0.7599, 6.5], [6.4997, 4.6502, 8.6358], [6.4997, 6.1699, 6.5], [8.1246, -0.7598, 8.6358], [8.1246, 0.7599, 6.5], [9.7495, 4.6502, 8.6358], [9.7495, 6.1699, 6.5], [0.0, 4.6502, 8.6358], [0.0, 6.1699, 6.5], [1.6249, -0.7598, 8.6358], [1.6249, 3.6488, 6.5], [3.2498, 1.7612, 8.6358], [3.2498, 9.0588, 6.5], [4.8748, 7.1712, 8.6358], [4.8748, 3.6488, 6.5], [6.4997, 1.7612, 8.6358], [6.4997, -1.7612, 6.5], [8.1246, -3.6488, 8.6358], [8.1246, 3.6488, 6.5], [9.7495, 1.7612, 8.6358], [9.7495, -1.7612, 6.5], [0.0, 1.7612, 8.6358], [0.0, 9.0588, 6.5], [1.6249, 7.1712, 8.6358], [1.6249, 0.7575, 10.7781], [3.2989, 4.6832, 12.9048], [3.2271, 6.1631, 10.7768], [4.866, -0.7773, 12.8694], [3.7244, 6.0748, 15.246], [4.8542, 0.7545, 10.7787], [6.5002, 4.604, 12.8543], [4.8264, 0.5404, 15.1634], [6.5282, 6.1401, 10.7567], [8.124, -0.8061, 12.8543], [6.5421, 5.9294, 15.1254], [8.0961, 0.73, 10.7566], [9.7583, 4.6327, 12.8693], [8.0824, 0.5194, 15.1253], [9.77, 6.1645, 10.7787], [-0.0491, 4.6832, 12.9047], [9.7978, 5.9504, 15.1634], [0.0227, 6.1631, 10.7768], [1.6249, -0.6961, 12.9362], [-0.4744, 6.0746, 15.2458], [1.6249, -3.7364, 16.2361], [1.6249, 3.6288, 10.7699], [3.2215, 1.7643, 12.9981], [1.6248, 3.8862, 14.9544], [3.2374, 9.0272, 10.7631], [4.9215, 7.156, 12.8742], [3.2077, 9.0063, 14.9206], [4.8633, 3.6202, 10.7595], [6.4994, 1.6931, 12.9674], [4.9007, 3.4951, 14.8675], [6.4888, -1.8099, 10.755], [8.1249, -3.7169, 12.9674], [6.4862, -1.9096, 14.831], [8.1354, 3.6001, 10.755], [9.7026, 1.746, 12.8742], [8.1381, 3.5003, 14.831], [9.7611, -1.7898, 10.7595], [0.0283, 1.7643, 12.9981], [9.7237, -1.915, 14.8675], [0.0124, 9.0272, 10.7631], [1.625, 7.138, 13.0064], [0.0421, 9.0064, 14.9208], [1.625, 0.8351, 15.4185]]}}}, {"form": 2, "energy, eV": {"r²SCAN": 0.19, "PBEsol": 0.19, "RPBE": 0.18}, "in r²SCAN": {"parts": [{"part": "Hf on Al's site", "site's depth under the top": 0.0, "moment": 0.43}, {"part": "Al adatom", "height over the top": 1.13, "straight beneath": "Hf, 3.2 down", "neighbours": {"Al": "2 at 2.53", "Hf": "2 at 2.82, 1 at 3.25"}}], "the parts' distances from each other, from an antisite's lattice site": [5.49], "its vibrations' entropy over form 1's, in k": 0.4, "its share of these defects at 300 °C": 0.06}}, {"form": 3, "energy, eV": {"r²SCAN": 0.19, "PBEsol": 0.18, "RPBE": 0.15}, "in r²SCAN": {"parts": [{"part": "Hf on Al's site", "site's depth under the top": 0.0, "moment": 0.38}, {"part": "Al adatom", "height over the top": 1.12, "straight beneath": "Hf, 3.2 down", "neighbours": {"Al": "2 at 2.52", "Hf": "1 at 2.81, 1 at 2.83, 1 at 3.22"}}], "the parts' distances from each other, from an antisite's lattice site": [5.14], "its vibrations' entropy over form 1's, in k": 0.4, "its share of these defects at 300 °C": 0.05}}, {"form": 4, "energy, eV": {"r²SCAN": 0.55, "PBEsol": 0.44, "RPBE": 0.45}, "in r²SCAN": {"parts": [{"part": "Hf on Al's site", "site's depth under the top": 0.0, "moment": 0.32}, {"part": "Al adatom", "height over the top": 1.21, "straight beneath": "Hf, 3.3 down", "neighbours": {"Al": "1 at 2.52", "Hf": "1 at 2.66, 1 at 2.85, 1 at 2.99, 1 at 3.26"}}], "the parts' distances from each other, from an antisite's lattice site": [2.36], "other atoms far off any site, with that distance": [["Hf", 0.62]]}}, {"form": 5, "energy, eV": {"r²SCAN": 1.29, "PBEsol": 1.21, "RPBE": 1.14}, "in r²SCAN": {"parts": [{"part": "Hf adatom", "height over the top": 1.51, "straight beneath": "Hf, 3.5 down", "neighbours": {"Al": "2 at 2.70", "Hf": "2 at 2.98"}, "moment": 0.51}]}}, {"form": 6, "energy, eV": {"r²SCAN": 1.34, "PBEsol": 1.24, "RPBE": 1.16}, "in r²SCAN": {"parts": [{"part": "Hf on Al's site", "site's depth under the top": 0.0, "moment": -0.27}, {"part": "Al adatom", "height over the top": 2.02, "straight beneath": "no atom", "neighbours": {"Al": "1 at 2.62", "Hf": "1 at 2.70, 1 at 2.97"}}], "the parts' distances from each other, from an antisite's lattice site": [3.12]}}], "hops, with energies likewise": [{"hop": 1, "from form": 2, "to form": 1, "moves": ["Al goes 1.87 Å, from off the sites to Al's site", "Al goes 1.87 Å, from Al's site to off the sites"], "saddle, eV": {"r²SCAN": 0.6, "PBEsol": 0.52, "RPBE": 0.52}}, {"hop": 2, "from form": 4, "to form": 4, "moves": ["Al goes 2.19 Å, from Al's site to off the sites", "Al goes 2.19 Å, from off the sites to Al's site", "Hf goes 2.14 Å, from Al's site to Al's site"], "saddle, eV": {"r²SCAN": 0.71, "PBEsol": 0.51, "RPBE": 0.57}}, {"hop": 3, "from form": 4, "to form": 6, "moves": ["Al goes 2.33 Å"], "saddle, eV": {"r²SCAN": 1.44, "PBEsol": 1.31, "RPBE": 1.23}}, {"hop": 4, "from form": 4, "to form": 5, "moves": ["Al goes 1.98 Å, from off the sites to Al's site", "Hf goes 1.93 Å, from Al's site to off the sites"], "saddle, eV": {"r²SCAN": 1.6, "PBEsol": 1.4, "RPBE": 1.37}}, {"hop": 5, "from form": 4, "to form": 4, "moves": ["Al goes 3.5 Å", "Hf goes 1.11 Å"], "saddle, eV": {"r²SCAN": 1.57, "PBEsol": 1.47, "RPBE": 1.4}, "r²SCAN Vineyard prefactor from form 1, THz": 88.0}, {"hop": 6, "from form": 1, "to form": 6, "moves": ["Al goes 3.94 Å"], "saddle, eV": {"r²SCAN": 1.62, "PBEsol": 1.54, "RPBE": 1.45}, "r²SCAN Vineyard prefactor from form 1, THz": 73.0}, {"hop": 7, "from form": 6, "to form": 2, "moves": ["Al goes 3.47 Å"], "saddle, eV": {"r²SCAN": 1.74, "PBEsol": 1.63, "RPBE": 1.56}}, {"hop": 8, "from form": 5, "to form": 4, "moves": ["Hf goes 3.01 Å, from off the sites to Hf's site", "Hf goes 2.8 Å, from Hf's site to Al's site", "Al goes 2.3 Å, from Al's site to off the sites"], "saddle, eV": {"r²SCAN": 2.44, "PBEsol": 2.36, "RPBE": 2.17}, "r²SCAN Vineyard prefactor from form 1, THz": 27.0}], "directions": {"along [100]": {"the hops in one period of r²SCAN's route, each in some orientation and sense": [5, 2], "limiting hop": {"r²SCAN": 5, "PBEsol": 5, "RPBE": 5}, "migration barrier, eV": {"r²SCAN": 1.57, "PBEsol": 1.47, "RPBE": 1.4, "spread": "0.17 eV, or 11% of their mean size"}, "form 1 isn't on this route, whose barrier from its own lowest form is, in eV": {"r²SCAN": 1.02, "PBEsol": 1.03, "RPBE": 0.96}, "each method's limiting saddle over the plain Hf adatom on (001), eV": {"r²SCAN": 0.28, "PBEsol": 0.26, "RPBE": 0.26}, "rates": {"r²SCAN unstable mode, i THz": 1.3, "r²SCAN Vineyard prefactor from form 1, in the fixed cell, THz": 88.0, "log10 of the passages over one such saddle each way, per second, over the number of defects in the lowest form": {"100 °C": {"r²SCAN": -7.3, "PBEsol": -5.9, "RPBE": -5.0, "spread": 2.3}, "300 °C": {"r²SCAN": 0.1, "PBEsol": 1.0, "RPBE": 1.6, "spread": 1.5}, "400 °C": {"r²SCAN": 2.2, "PBEsol": 2.9, "RPBE": 3.4, "spread": 1.2}}}, "log10 of the defect's own diffusion coefficient at 300 °C, in cm²/s": {"r²SCAN": -14.8, "PBEsol": -14.0, "RPBE": -13.4}, "limiting saddle, in r²SCAN": {"moving atoms": [{"element": "Al", "off the straight line": 2.9, "neighbours": {"Hf": "1 at 2.66, 1 at 3.42", "Al": "1 at 2.77, 1 at 3.27"}, "moment": 0.52}, {"element": "Hf", "off the straight line": 0.09, "neighbours": {"Hf": "1 at 2.91, 2 at 3.10, 1 at 3.12, 1 at 3.15", "Al": "1 at 2.92, 1 at 3.19, 1 at 3.22"}, "moment": 0.13}], "structure": {"elements, in order": "Al14Hf14Al21Hf22", "positions": [[1.6249, 0.7599, 6.5], [3.2498, 4.6502, 8.6358], [3.2498, 6.1699, 6.5], [4.8748, -0.7598, 8.6358], [4.8748, 0.7599, 6.5], [6.4997, 4.6502, 8.6358], [6.4997, 6.1699, 6.5], [8.1246, -0.7598, 8.6358], [8.1246, 0.7599, 6.5], [9.7495, 4.6502, 8.6358], [9.7495, 6.1699, 6.5], [0.0, 4.6502, 8.6358], [0.0, 6.1699, 6.5], [1.6249, -0.7598, 8.6358], [1.6249, 3.6488, 6.5], [3.2498, 1.7612, 8.6358], [3.2498, 9.0588, 6.5], [4.8748, 7.1712, 8.6358], [4.8748, 3.6488, 6.5], [6.4997, 1.7612, 8.6358], [6.4997, -1.7612, 6.5], [8.1246, -3.6488, 8.6358], [8.1246, 3.6488, 6.5], [9.7495, 1.7612, 8.6358], [9.7495, -1.7612, 6.5], [0.0, 1.7612, 8.6358], [0.0, 9.0588, 6.5], [1.6249, 7.1712, 8.6358], [1.6223, 0.75, 10.7663], [3.3639, 4.6666, 12.8201], [3.276, 6.1715, 10.7555], [4.8956, -0.7775, 12.8804], [3.185, 6.0622, 15.1178], [4.9033, 0.7378, 10.7763], [6.4016, 4.5949, 12.9041], [4.8308, 0.5703, 15.1636], [6.5027, 6.148, 10.7904], [8.1851, -0.8057, 12.886], [6.3801, 5.9734, 15.1799], [8.1318, 0.7452, 10.7903], [9.7472, 4.6255, 12.8873], [8.1656, 0.5705, 15.184], [9.7221, 6.1464, 10.783], [-0.107, 4.6678, 12.8285], [9.8422, 5.987, 15.1708], [-0.0352, 6.1731, 10.7606], [1.6213, -0.7052, 12.9305], [0.1479, 6.0075, 15.1387], [2.207, 4.4156, 17.1234], [1.6214, 3.6363, 10.7659], [3.2701, 1.7125, 12.933], [1.6303, 3.6248, 14.6453], [3.2451, 9.0387, 10.7709], [4.8802, 7.1706, 12.9781], [3.2146, 9.0101, 14.8907], [4.8923, 3.5922, 10.7068], [6.5068, 1.6938, 13.0171], [4.7141, 3.5127, 14.9768], [6.5161, -1.8077, 10.7723], [8.1137, -3.7351, 13.0326], [6.5416, -1.8402, 14.867], [8.1035, 3.6055, 10.7894], [9.7449, 1.7465, 13.0183], [8.0841, 3.5952, 14.8728], [9.7353, -1.8154, 10.7208], [-0.0129, 1.7207, 12.9488], [9.8103, -1.8756, 14.9171], [0.0059, 9.0355, 10.7692], [1.6265, 7.1445, 12.907], [0.0404, 8.9992, 14.9023], [1.6639, 0.8228, 15.4213]]}}}, "across [100]": {"the hops in one period of r²SCAN's route, each in some orientation and sense": [8, 4], "limiting hop": {"r²SCAN": 8, "PBEsol": 8, "RPBE": 8}, "migration barrier, eV": {"r²SCAN": 2.44, "PBEsol": 2.36, "RPBE": 2.17, "spread": "0.28 eV, or 12% of their mean size"}, "form 1 isn't on this route, whose barrier from its own lowest form is, in eV": {"r²SCAN": 1.89, "PBEsol": 1.92, "RPBE": 1.72}, "each method's limiting saddle over the plain Hf adatom on (001), eV": {"r²SCAN": 1.16, "PBEsol": 1.15, "RPBE": 1.02}, "rates": {"r²SCAN unstable mode, i THz": 1.1, "r²SCAN Vineyard prefactor from form 1, in the fixed cell, THz": 27.0, "log10 of the passages over one such saddle each way, per second, over the number of defects in the lowest form": {"100 °C": {"r²SCAN": -19.5, "PBEsol": -18.5, "RPBE": -15.8, "spread": 3.7}, "300 °C": {"r²SCAN": -8.0, "PBEsol": -7.3, "RPBE": -5.6, "spread": 2.4}, "400 °C": {"r²SCAN": -4.8, "PBEsol": -4.2, "RPBE": -2.8, "spread": 2.0}}}, "log10 of the defect's own diffusion coefficient at 300 °C, in cm²/s": {"r²SCAN": -22.3, "PBEsol": -21.6, "RPBE": -19.9}, "limiting saddle, in r²SCAN": {"moving atoms": [{"element": "Hf", "off the straight line": 0.15, "neighbours": {"Al": "1 at 2.69, 1 at 2.76", "Hf": "1 at 2.84, 1 at 3.14, 1 at 3.19"}, "moment": 0.55}, {"element": "Hf", "off the straight line": 0.2, "neighbours": {"Al": "1 at 2.71, 1 at 2.84, 1 at 2.90, 1 at 2.94", "Hf": "1 at 3.12, 1 at 3.14, 1 at 3.16"}, "moment": 0.29}, {"element": "Al", "off the straight line": 0.11, "neighbours": {"Al": "1 at 2.69", "Hf": "1 at 2.85, 1 at 2.90, 1 at 2.93, 1 at 3.10, 1 at 3.18"}}], "structure": {"elements, in order": "Al14Hf14Al21Hf22", "positions": [[1.6249, 0.7599, 6.5], [3.2498, 4.6502, 8.6358], [3.2498, 6.1699, 6.5], [4.8748, -0.7598, 8.6358], [4.8748, 0.7599, 6.5], [6.4997, 4.6502, 8.6358], [6.4997, 6.1699, 6.5], [8.1246, -0.7598, 8.6358], [8.1246, 0.7599, 6.5], [9.7495, 4.6502, 8.6358], [9.7495, 6.1699, 6.5], [0.0, 4.6502, 8.6358], [0.0, 6.1699, 6.5], [1.6249, -0.7598, 8.6358], [1.6249, 3.6488, 6.5], [3.2498, 1.7612, 8.6358], [3.2498, 9.0588, 6.5], [4.8748, 7.1712, 8.6358], [4.8748, 3.6488, 6.5], [6.4997, 1.7612, 8.6358], [6.4997, -1.7612, 6.5], [8.1246, -3.6488, 8.6358], [8.1246, 3.6488, 6.5], [9.7495, 1.7612, 8.6358], [9.7495, -1.7612, 6.5], [0.0, 1.7612, 8.6358], [0.0, 9.0588, 6.5], [1.6249, 7.1712, 8.6358], [1.6984, 0.7713, 10.8015], [3.2622, 4.6473, 12.8432], [1.3302, 0.7816, 15.2695], [3.2697, 6.1713, 10.7721], [4.9019, -0.7593, 12.9092], [2.2199, 6.6885, 15.7584], [4.8244, 0.7667, 10.8105], [6.353, 4.6305, 13.0096], [5.3142, 0.5602, 15.1985], [6.4434, 6.1426, 10.8014], [8.1356, -0.7885, 12.8239], [7.0584, 6.1096, 15.3152], [8.1264, 0.7439, 10.7431], [9.8298, 4.6092, 12.8621], [8.1419, 0.5205, 15.0988], [9.7626, 6.1309, 10.7442], [-0.0447, 4.6569, 12.8706], [9.8175, 5.9079, 15.0946], [-0.005, 6.1579, 10.7589], [1.6148, -0.7156, 12.9225], [-0.308, 5.984, 15.1699], [1.6345, 3.6374, 10.7718], [3.2914, 1.7377, 13.1802], [1.5998, 3.7713, 14.9267], [3.2502, 9.0284, 10.78], [4.8324, 7.1621, 13.0341], [3.2449, 9.2357, 15.0123], [4.8763, 3.6025, 10.7098], [6.5464, 1.7479, 12.9017], [4.4762, 4.932, 15.2466], [6.4757, -1.802, 10.7608], [8.1743, -3.7103, 12.8636], [6.5662, -1.9307, 14.8403], [8.0783, 3.634, 10.8302], [9.7196, 1.7388, 12.8818], [8.1787, 3.5243, 14.8477], [9.76, -1.8128, 10.7383], [-0.0389, 1.7624, 12.8699], [9.6904, -1.9534, 14.828], [0.0414, 9.0243, 10.7557], [1.6165, 7.1525, 12.9278], [0.0895, 8.8973, 14.9138], [3.4755, 2.1657, 16.3311]]}}}}, "for reference, copper's adatom on (111), calculated alike": {"migration barrier, eV": {"r²SCAN": 0.05, "PBEsol": 0.05, "RPBE": 0.05}, "activation energy, with its formation, eV": {"r²SCAN": 0.94, "PBEsol": 0.99, "RPBE": 0.75}}, "doubts": ["Some of these results are doubtful; see the notes after them."], "notes_on_the_results": {"doubts": ["The search found other magnetic states, lower by up to 0.14 eV in r²SCAN and 0.04 eV in RPBE. Their energies are used, but their structures weren't relaxed again. r²SCAN tends to overstate metals' magnetism.", "In r²SCAN the Al adatom on (001) forms for under 0.15 eV, so in equilibrium this face wouldn't stay as it was cut.", "In r²SCAN the Hf adatom on (001) forms for under 0.15 eV, so in equilibrium this face wouldn't stay as it was cut."]}, "run_times": ["r²SCAN relaxation of the crystal, and its stresses in each functional, in the DFT code (4 atoms): 157 s on 16 vCPUs (AMD EPYC).", "r²SCAN relaxation of the clean face in the DFT code (10 atoms): 12 s on 16 vCPUs (AMD EPYC).", "r²SCAN relaxation (70 atoms): 32 s on 16 vCPUs (AMD EPYC).", "r²SCAN single point, with a search for lower electronic states, in the DFT code, 15 runs (70 to 71 atoms): 50 to 88 s each on one H100.", "PBEsol single point, with a search for lower electronic states, in the DFT code, 15 runs (70 to 71 atoms): 15 to 30 s each on one H100.", "RPBE single point, with a search for lower electronic states, in the DFT code, 15 runs (70 to 71 atoms): 18 to 44 s each on one H100.", "r²SCAN vibrations in the DFT code (70 atoms): 47 s on one H100.", "search for forms and paths on a learned potential, 3 runs (71 atoms): 510 to 1,022 s each on 16 vCPUs (AMD EPYC, Intel Xeon).", "r²SCAN single points on proposed structures in the DFT code, 5 runs (71 atoms): 12 to 32 s each on one H100.", "r²SCAN relaxation, 11 runs (71 atoms): 11 to 21 s each on one H100.", "r²SCAN climbing-image elastic band in the DFT code, 11 runs (71 atoms): 27 to 53 s each on one H100.", "r²SCAN vibrations, for some of the atoms, in the DFT code, 11 runs (71 atoms): 121 to 156 s each on one H100."]}